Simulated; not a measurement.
{"material": "amorphous Ge₀.₉Al₀.₁O₁.₉₅ on InAs", "family": "amorphous insulators on silicon, germanium and other cubic channels", "design": {"channel": "InAs", "host": "Ge", "guest": "Al", "share": 0.1, "nitrogen": 0}, "what": "one periodic stack of amorphous Ge₀.₉Al₀.₁O₁.₉₅ and InAs(001), with two interfaces", "formula": "Al6In48As40Ge52O125", "method": "A stack is periodic, with two abrupt interfaces on InAs(001), and has no native oxide, interlayer, hydrogen or fixed charge. Both of the channel's faces end in In. The insulator has just enough extra anions to take the electrons of the faces' cut bonds. The insulator was melted and quenched between the faces by the learned potential PET-MAD, with every mass set to 25 u, under restraints that keep the channel whole, its back bonds free of anions, the anions apart and the film unpolarised. Then r²SCAN relaxed it for up to about eight steps at one k-point, with the channel's inner planes held, and lined up the two sides by the potentials at their atoms. The insulator's edges are medians over 6 cells of the glass alone, which PET-MAD quenched and r²SCAN relaxed. They are from PBE0 with 1/ε∞ of exact exchange, in one snapshot of PET-MAD's zero-point and 300 K vibrations. The channel's edges are HSE06's at r²SCAN's lattice, with the valence edge raised as spin–orbit coupling raises r²SCAN's. The code is our DFT code, but for the channel's lattice and spin–orbit shift and the glass's ε∞, which are VASP's.", "check_against_measurements": {"summary": "This method failed its check, against internal photoemission from one group on 12 channels and photoemission from seven groups on silicon. Between channels, a change in the insulator's conduction edge over the channel's valence edge was 0.68 eV off (root mean square), where 0.5 was allowed and predicting no change gives 0.70. A change of insulator was 0.69 eV off for electrons, against 0.64, and 0.87 for holes, against 0.92. Without silica, both were about twice as far off as predicting no change. Against internal photoemission, the conduction edges of insulators other than silica lay 0.5 eV too low on silicon, on average, and 0.5 eV too high on germanium. Barriers for holes were 0.7 eV too high on average, and Al₂O₃'s and HfO₂'s on silicon 0.9 to 2.3 eV too high. Nine of the alloy channels weren't compared, SiGe among them. The channel's gap, which the barrier for electrons subtracts, is unchecked, as are the density, the permittivity and the bonds.", "properties": {}}, "caveats": ["The potential feels no long-range field, and it sets where the ions near the interface end up, and so the interface's dipole. Melting eight pairs again in r²SCAN moved their mean barriers by up to 0.7 eV, and the standard errors leave that out.", "A stack has a gap if r²SCAN gives it over 0.3 eV at its one k-point. The others are averaged in, and the mean is unsound if they are the majority.", "By our own rule, a cell is partly crystallised if its cations' strongest Bragg peak is over half a perfect crystal's. Glassy ones have 0.15 to 0.4 of it, and some lie between.", "The hybrid's gaps of these glasses can miss those of real films by about 2 eV either way. Silica's is 9.9 eV against a measured 8.9 (Afanas'ev and Stesmans, 2000)."], "this_stack": {"electron_barrier_ev": 2.357, "hole_barrier_ev": 4.161, "r2scan_gap_at_one_k_point_ev": 1.125}, "mean_of_all_stacks": {"electron_barrier_ev": 2.31, "hole_barrier_ev": 4.208, "percent_with_a_gap": 80.0}, "partly_crystallised": false, "strongest_bragg_peak_of_the_cations": 0.152, "mean_atom_of_the_channel_faces": {"bonds_to_insulator_anions": 2.812, "bonds_to_insulator_cations": 0.188, "bonds_along_the_face": 0.0, "share_with_under_four_bonds": 0.062}, "largest_force_left_ev_angstrom": 0.061, "quench_ps": 14.1, "structure_from_learned_potential": {"lattice_angstrom": [[12.219, 0.0, 0.0], [0.0, 12.219, 0.0], [0.0, 0.0, 35.063]], "sites_fractional": [["In", 0.018, 0.0054, 0.4265], ["In", 0.2563, 0.2473, 0.4446], ["In", 0.9906, 0.5021, 0.4437], ["In", 0.2474, 0.7795, 0.4323], ["In", 0.4618, 0.0271, 0.4446], ["In", 0.7448, 0.2456, 0.4368], ["In", 0.4953, 0.5145, 0.443], ["In", 0.7266, 0.7412, 0.414], ["As", 0.1263, 0.3801, 0.4006], ["As", 0.3768, 0.1447, 0.3901], ["As", 0.1315, 0.8855, 0.3806], ["As", 0.3766, 0.6372, 0.3948], ["As", 0.6216, 0.3844, 0.3968], ["As", 0.8778, 0.134, 0.3915], ["As", 0.6128, 0.8986, 0.3876], ["As", 0.891, 0.6269, 0.3904], ["In", 0.0073, 0.2595, 0.35], ["In", 0.2636, 0.0147, 0.3459], ["In", 0.0036, 0.7531, 0.3454], ["In", 0.2513, 0.5036, 0.3518], ["In", 0.5096, 0.2591, 0.3484], ["In", 0.7558, 0.0054, 0.3471], ["In", 0.5024, 0.7534, 0.3475], ["In", 0.7536, 0.5008, 0.3499], ["As", 0.125, 0.125, 0.3049], ["As", 0.375, 0.375, 0.3049], ["As", 0.125, 0.625, 0.3049], ["As", 0.375, 0.875, 0.3049], ["As", 0.625, 0.125, 0.3049], ["As", 0.875, 0.375, 0.3049], ["As", 0.625, 0.625, 0.3049], ["As", 0.875, 0.875, 0.3049], ["In", 0.0, 0.0, 0.2614], ["In", 0.25, 0.25, 0.2614], ["In", 0.0, 0.5, 0.2614], ["In", 0.25, 0.75, 0.2614], ["In", 0.5, 0.0, 0.2614], ["In", 0.75, 0.25, 0.2614], ["In", 0.5, 0.5, 0.2614], ["In", 0.75, 0.75, 0.2614], ["As", 0.125, 0.375, 0.2178], ["As", 0.375, 0.125, 0.2178], ["As", 0.125, 0.875, 0.2178], ["As", 0.375, 0.625, 0.2178], ["As", 0.625, 0.375, 0.2178], ["As", 0.875, 0.125, 0.2178], ["As", 0.625, 0.875, 0.2178], ["As", 0.875, 0.625, 0.2178], ["In", 0.0, 0.25, 0.1742], ["In", 0.25, 0.0, 0.1742], ["In", 0.0, 0.75, 0.1742], ["In", 0.25, 0.5, 0.1742], ["In", 0.5, 0.25, 0.1742], ["In", 0.75, 0.0, 0.1742], ["In", 0.5, 0.75, 0.1742], ["In", 0.75, 0.5, 0.1742], ["As", 0.125, 0.125, 0.1307], ["As", 0.375, 0.375, 0.1307], ["As", 0.125, 0.625, 0.1307], ["As", 0.375, 0.875, 0.1307], ["As", 0.625, 0.125, 0.1307], ["As", 0.875, 0.375, 0.1307], ["As", 0.625, 0.625, 0.1307], ["As", 0.875, 0.875, 0.1307], ["In", 0.0004, 0.0038, 0.087], ["In", 0.2437, 0.2568, 0.0881], ["In", 0.9997, 0.5001, 0.0862], ["In", 0.2547, 0.7506, 0.0867], ["In", 0.5083, 0.987, 0.0866], ["In", 0.7464, 0.2543, 0.0875], ["In", 0.4931, 0.5111, 0.0866], ["In", 0.7538, 0.7467, 0.0877], ["As", 0.1267, 0.3831, 0.04], ["As", 0.3701, 0.1187, 0.0526], ["As", 0.1377, 0.8911, 0.044], ["As", 0.3935, 0.6519, 0.0413], ["As", 0.6306, 0.392, 0.0461], ["As", 0.878, 0.1373, 0.0448], ["As", 0.6382, 0.867, 0.0415], ["As", 0.8765, 0.6285, 0.0414], ["In", 0.9783, 0.2742, 0.9979], ["In", 0.2327, 0.0497, 0.0012], ["In", 0.011, 0.7634, 0.0062], ["In", 0.2536, 0.5309, 0.0059], ["In", 0.5017, 0.246, 0.0166], ["In", 0.7649, 0.0002, 0.0033], ["In", 0.5339, 0.7778, 0.9822], ["In", 0.741, 0.5174, 0.9955], ["Ge", 0.8313, 0.2508, 0.9051], ["O", 0.5027, 0.1331, 0.9357], ["O", 0.6335, 0.4936, 0.5063], ["O", 0.3102, 0.9227, 0.4575], ["O", 0.7788, 0.0608, 0.7972], ["O", 0.2549, 0.3371, 0.7162], ["O", 0.5178, 0.3982, 0.9415], ["O", 0.0909, 0.7957, 0.458], ["Ge", 0.7204, 0.1151, 0.8373], ["Ge", 0.1932, 0.7691, 0.8483], ["Ge", 0.5607, 0.6061, 0.5269], ["O", 0.848, 0.0613, 0.6749], ["O", 0.4189, 0.961, 0.8216], ["O", 0.6451, 0.6697, 0.6491], ["O", 0.5839, 0.1512, 0.5346], ["O", 0.7128, 0.4508, 0.8394], ["O", 0.6374, 0.3837, 0.7666], ["O", 0.1479, 0.6385, 0.9775], ["O", 0.2485, 0.1249, 0.7056], ["O", 0.4334, 0.0184, 0.6585], ["O", 0.7207, 0.6274, 0.786], ["O", 0.4522, 0.9311, 0.9025], ["Ge", 0.7774, 0.4213, 0.6766], ["Ge", 0.2167, 0.4501, 0.823], ["O", 0.6951, 0.9569, 0.5135], ["O", 0.077, 0.231, 0.664], ["O", 0.5899, 0.5884, 0.9772], ["O", 0.005, 0.8034, 0.5295], ["O", 0.4378, 0.416, 0.7303], ["O", 0.3938, 0.3836, 0.4683], ["O", 0.3694, 0.9429, 0.7329], ["Al", 0.4443, 0.5069, 0.8498], ["O", 0.2757, 0.3002, 0.6258], ["O", 0.9299, 0.2034, 0.9396], ["O", 0.2448, 0.6773, 0.4831], ["Ge", 0.3929, 0.908, 0.6852], ["O", 0.8583, 0.8229, 0.9013], ["O", 0.5075, 0.7848, 0.7726], ["O", 0.6343, 0.0189, 0.8611], ["Ge", 0.0953, 0.7078, 0.5884], ["Ge", 0.3346, 0.3875, 0.5133], ["O", 0.8009, 0.4342, 0.628], ["Ge", 0.6236, 0.7876, 0.6769], ["O", 0.8465, 0.2412, 0.5759], ["O", 0.6181, 0.737, 0.521], ["Ge", 0.5532, 0.7078, 0.8951], ["O", 0.4583, 0.932, 0.9812], ["Al", 0.5447, 0.2514, 0.5645], ["O", 0.7275, 0.0233, 0.9462], ["Ge", 0.6717, 0.0948, 0.5024], ["Ge", 0.9079, 0.4855, 0.9286], ["Ge", 0.94, 0.888, 0.9335], ["Ge", 0.3811, 0.3514, 0.944], ["O", 0.0488, 0.6206, 0.6964], ["O", 0.9589, 0.5941, 0.769], ["O", 0.7031, 0.2536, 0.9267], ["O", 0.5482, 0.8083, 0.5994], ["Ge", 0.0051, 0.603, 0.8159], ["Ge", 0.0906, 0.7122, 0.4985], ["O", 0.4098, 0.3134, 0.5507], ["O", 0.9769, 0.6297, 0.5826], ["O", 0.6467, 0.7664, 0.9287], ["O", 0.2705, 0.5637, 0.6951], ["O", 0.101, 0.8445, 0.6046], ["O", 0.3446, 0.4983, 0.954], ["O", 0.0594, 0.9936, 0.6912], ["Ge", 0.1514, 0.5719, 0.6664], ["O", 0.0989, 0.1451, 0.9776], ["Ge", 0.5105, 0.9496, 0.858], ["O", 0.1996, 0.9074, 0.8536], ["O", 0.1986, 0.7009, 0.8937], ["O", 0.7066, 0.8437, 0.7875], ["O", 0.8272, 0.4694, 0.5542], ["Ge", 0.3844, 0.2712, 0.7154], ["O", 0.2306, 0.1699, 0.5601], ["O", 0.0748, 0.7251, 0.8245], ["O", 0.6435, 0.2292, 0.8276], ["O", 0.4038, 0.1777, 0.7523], ["O", 0.8132, 0.5943, 0.9361], ["O", 0.3169, 0.3174, 0.9024], ["O", 0.4606, 0.1812, 0.6008], ["O", 0.2919, 0.4991, 0.5405], ["Ge", 0.9813, 0.2839, 0.7042], ["O", 0.0383, 0.5805, 0.4921], ["O", 0.6386, 0.3417, 0.5809], ["O", 0.4823, 0.7982, 0.6843], ["O", 0.4727, 0.9186, 0.5346], ["O", 0.2309, 0.0462, 0.7866], ["Ge", 0.4434, 0.7332, 0.8119], ["O", 0.673, 0.0165, 0.7265], ["Ge", 0.7518, 0.5395, 0.481], ["Al", 0.1296, 0.2587, 0.5405], ["O", 0.7944, 0.1741, 0.5], ["Ge", 0.5816, 0.8694, 0.5067], ["Ge", 0.777, 0.3663, 0.5845], ["O", 0.8295, 0.1569, 0.8677], ["O", 0.8495, 0.2997, 0.6875], ["O", 0.4536, 0.2514, 0.6746], ["O", 0.1874, 0.0527, 0.629], ["Ge", 0.2411, 0.2328, 0.8719], ["Ge", 0.4314, 0.8368, 0.5723], ["O", 0.3036, 0.7323, 0.8185], ["Ge", 0.8536, 0.6117, 0.5573], ["O", 0.3038, 0.5118, 0.8548], ["O", 0.6982, 0.7738, 0.7187], ["O", 0.2154, 0.3081, 0.8301], ["O", 0.9363, 0.9744, 0.4753], ["Ge", 0.1113, 0.6605, 0.9297], ["O", 0.2649, 0.8621, 0.6668], ["O", 0.8241, 0.6379, 0.5083], ["Ge", 0.3085, 0.6352, 0.525], ["O", 0.3426, 0.1221, 0.4825], ["Ge", 0.9665, 0.5347, 0.7244], ["O", 0.0803, 0.4885, 0.8293], ["O", 0.8986, 0.8952, 0.9816], ["O", 0.8373, 0.5267, 0.7037], ["Ge", 0.6394, 0.7254, 0.7613], ["O", 0.1135, 0.2086, 0.895], ["Ge", 0.753, 0.9566, 0.7632], ["O", 0.6398, 0.129, 0.6532], ["Ge", 0.8991, 0.1668, 0.5367], ["Ge", 0.7083, 0.028, 0.6774], ["Al", 0.7726, 0.7141, 0.9097], ["O", 0.0254, 0.4006, 0.7284], ["O", 0.8891, 0.9447, 0.7452], ["O", 0.2115, 0.3183, 0.5033], ["O", 0.9347, 0.0318, 0.5504], ["Al", 0.2815, 0.0055, 0.8309], ["O", 0.6671, 0.6129, 0.4476], ["O", 0.6942, 0.6689, 0.8697], ["O", 0.5157, 0.5616, 0.8921], ["O", 0.099, 0.4427, 0.6531], ["O", 0.4434, 0.5935, 0.4982], ["O", 0.2525, 0.501, 0.7765], ["O", 0.3244, 0.9122, 0.5903], ["O", 0.8888, 0.4206, 0.9739], ["O", 0.4962, 0.6045, 0.8191], ["O", 0.0184, 0.9961, 0.916], ["O", 0.985, 0.1659, 0.7314], ["Ge", 0.3305, 0.2301, 0.5863], ["Ge", 0.2951, 0.4682, 0.7312], ["Ge", 0.0052, 0.9447, 0.5169], ["O", 0.3053, 0.1131, 0.8624], ["Ge", 0.2176, 0.9108, 0.6229], ["O", 0.517, 0.7942, 0.8552], ["O", 0.565, 0.6077, 0.7357], ["Ge", 0.6186, 0.3643, 0.8157], ["O", 0.0342, 0.7778, 0.9447], ["O", 0.7676, 0.699, 0.5833], ["Ge", 0.9374, 0.0379, 0.7125], ["O", 0.6374, 0.1565, 0.9981], ["O", 0.39, 0.7065, 0.5575], ["O", 0.6841, 0.9017, 0.6551], ["O", 0.0338, 0.5446, 0.9162], ["O", 0.1474, 0.1028, 0.4499], ["O", 0.0135, 0.2228, 0.516], ["O", 0.0833, 0.3287, 0.5817], ["Ge", 0.7485, 0.5872, 0.8316], ["Ge", 0.1347, 0.3296, 0.6267], ["O", 0.285, 0.0462, 0.9463], ["O", 0.1754, 0.644, 0.6248], ["O", 0.5705, 0.5809, 0.5757], ["O", 0.8332, 0.4355, 0.4616], ["O", 0.357, 0.2847, 0.9861], ["O", 0.5368, 0.8814, 0.4607], ["Al", 0.4998, 0.139, 0.6494], ["Ge", 0.5813, 0.4701, 0.7319], ["Ge", 0.2338, 0.0252, 0.4808], ["Ge", 0.6334, 0.6905, 0.6003], ["Ge", 0.1448, 0.0949, 0.6738], ["Ge", 0.6428, 0.1371, 0.9482], ["O", 0.1716, 0.6886, 0.5459], ["O", 0.6226, 0.1223, 0.4563], ["O", 0.1496, 0.9778, 0.5178], ["O", 0.64, 0.42, 0.6894], ["O", 0.4513, 0.6965, 0.936], ["Ge", 0.4869, 0.5448, 0.9442], ["O", 0.8869, 0.604, 0.8448], ["Ge", 0.422, 0.0118, 0.9421], ["O", 0.8751, 0.3849, 0.8949], ["Ge", 0.0556, 0.1279, 0.9299], ["Ge", 0.3111, 0.0656, 0.7476], ["O", 0.489, 0.3829, 0.8333]]}, "structure_after_r2scan": {"lattice_angstrom": [[12.219, 0.0, 0.0], [0.0, 12.219, 0.0], [0.0, 0.0, 35.063]], "sites_fractional": [["In", 0.0104, 0.0097, 0.4253], ["In", 0.2575, 0.2354, 0.4453], ["In", 0.9848, 0.4896, 0.4433], ["In", 0.2367, 0.7605, 0.4313], ["In", 0.4584, 0.0105, 0.4441], ["In", 0.74, 0.2441, 0.4376], ["In", 0.4887, 0.4964, 0.4443], ["In", 0.7301, 0.7362, 0.418], ["As", 0.1266, 0.3718, 0.4014], ["As", 0.3754, 0.1349, 0.3906], ["As", 0.1262, 0.8821, 0.3823], ["As", 0.3752, 0.6264, 0.3958], ["As", 0.6159, 0.3774, 0.3964], ["As", 0.8707, 0.1356, 0.3912], ["As", 0.6128, 0.8908, 0.3911], ["As", 0.8884, 0.6198, 0.391], ["In", 0.0067, 0.2576, 0.3502], ["In", 0.2577, 0.0089, 0.3466], ["In", 0.0009, 0.7504, 0.3463], ["In", 0.2483, 0.4991, 0.3522], ["In", 0.5038, 0.2529, 0.3484], ["In", 0.7495, 0.9992, 0.3481], ["In", 0.5002, 0.75, 0.3491], ["In", 0.749, 0.498, 0.3504], ["As", 0.125, 0.125, 0.3049], ["As", 0.375, 0.375, 0.3049], ["As", 0.125, 0.625, 0.3049], ["As", 0.375, 0.875, 0.3049], ["As", 0.625, 0.125, 0.3049], ["As", 0.875, 0.375, 0.3049], ["As", 0.625, 0.625, 0.3049], ["As", 0.875, 0.875, 0.3049], ["In", 0.0, 0.0, 0.2614], ["In", 0.25, 0.25, 0.2614], ["In", 0.0, 0.5, 0.2614], ["In", 0.25, 0.75, 0.2614], ["In", 0.5, 0.0, 0.2614], ["In", 0.75, 0.25, 0.2614], ["In", 0.5, 0.5, 0.2614], ["In", 0.75, 0.75, 0.2614], ["As", 0.125, 0.375, 0.2178], ["As", 0.375, 0.125, 0.2178], ["As", 0.125, 0.875, 0.2178], ["As", 0.375, 0.625, 0.2178], ["As", 0.625, 0.375, 0.2178], ["As", 0.875, 0.125, 0.2178], ["As", 0.625, 0.875, 0.2178], ["As", 0.875, 0.625, 0.2178], ["In", 0.0, 0.25, 0.1742], ["In", 0.25, 0.0, 0.1742], ["In", 0.0, 0.75, 0.1742], ["In", 0.25, 0.5, 0.1742], ["In", 0.5, 0.25, 0.1742], ["In", 0.75, 0.0, 0.1742], ["In", 0.5, 0.75, 0.1742], ["In", 0.75, 0.5, 0.1742], ["As", 0.125, 0.125, 0.1307], ["As", 0.375, 0.375, 0.1307], ["As", 0.125, 0.625, 0.1307], ["As", 0.375, 0.875, 0.1307], ["As", 0.625, 0.125, 0.1307], ["As", 0.875, 0.375, 0.1307], ["As", 0.625, 0.625, 0.1307], ["As", 0.875, 0.875, 0.1307], ["In", 0.0045, 0.9975, 0.0862], ["In", 0.2439, 0.2555, 0.089], ["In", 0.9999, 0.4979, 0.086], ["In", 0.2503, 0.7551, 0.0856], ["In", 0.5146, 0.9798, 0.0873], ["In", 0.7485, 0.2504, 0.0876], ["In", 0.4954, 0.508, 0.0867], ["In", 0.7555, 0.744, 0.0872], ["As", 0.1196, 0.3697, 0.04], ["As", 0.3667, 0.1087, 0.0562], ["As", 0.1409, 0.8933, 0.0402], ["As", 0.386, 0.642, 0.0407], ["As", 0.6248, 0.3801, 0.0456], ["As", 0.8709, 0.1233, 0.0444], ["As", 0.6294, 0.8526, 0.0405], ["As", 0.8735, 0.62, 0.0404], ["In", 0.9704, 0.257, 0.9979], ["In", 0.2399, 0.0716, 0.9982], ["In", 0.0093, 0.7575, 0.007], ["In", 0.2434, 0.5177, 0.0074], ["In", 0.4937, 0.2337, 0.0168], ["In", 0.7559, 0.9855, 0.0027], ["In", 0.5145, 0.7485, 0.9837], ["In", 0.7374, 0.5009, 0.9962], ["Ge", 0.8167, 0.2285, 0.9042], ["O", 0.4945, 0.1019, 0.9306], ["O", 0.622, 0.477, 0.5039], ["O", 0.2997, 0.9079, 0.4538], ["O", 0.7682, 0.0194, 0.8], ["O", 0.2481, 0.2927, 0.7177], ["O", 0.4968, 0.359, 0.9459], ["O", 0.0748, 0.7391, 0.4505], ["Ge", 0.7063, 0.0771, 0.839], ["Ge", 0.1814, 0.7326, 0.8494], ["Ge", 0.5494, 0.5892, 0.5267], ["O", 0.8457, 0.0148, 0.6795], ["O", 0.4072, 0.9243, 0.8219], ["O", 0.6381, 0.6241, 0.651], ["O", 0.5777, 0.1274, 0.5334], ["O", 0.6949, 0.4065, 0.8433], ["O", 0.6258, 0.3421, 0.7699], ["O", 0.1383, 0.623, 0.9785], ["O", 0.2492, 0.0814, 0.7068], ["O", 0.4302, 0.9718, 0.6578], ["O", 0.7059, 0.5797, 0.7892], ["O", 0.4326, 0.8959, 0.9019], ["Ge", 0.7709, 0.3801, 0.6792], ["Ge", 0.2038, 0.4125, 0.8235], ["O", 0.692, 0.9377, 0.5113], ["O", 0.07, 0.1867, 0.6683], ["O", 0.5778, 0.5555, 0.9773], ["O", 0.0095, 0.7782, 0.526], ["O", 0.4299, 0.3715, 0.7318], ["O", 0.3884, 0.3597, 0.4712], ["O", 0.371, 0.9037, 0.7345], ["Al", 0.4285, 0.4669, 0.8524], ["O", 0.2706, 0.2553, 0.63], ["O", 0.9147, 0.1816, 0.9386], ["O", 0.238, 0.6693, 0.4869], ["Ge", 0.391, 0.8656, 0.687], ["O", 0.8413, 0.7967, 0.9017], ["O", 0.4975, 0.741, 0.7747], ["O", 0.6235, 0.9761, 0.8618], ["Ge", 0.0928, 0.6635, 0.5919], ["Ge", 0.3322, 0.359, 0.5169], ["O", 0.7955, 0.3969, 0.631], ["Ge", 0.6201, 0.7407, 0.6798], ["O", 0.8431, 0.2072, 0.5783], ["O", 0.6139, 0.7174, 0.5219], ["Ge", 0.5374, 0.6693, 0.8974], ["O", 0.4554, 0.9084, 0.9799], ["Al", 0.5394, 0.218, 0.5668], ["O", 0.7224, 0.009, 0.9452], ["Ge", 0.6696, 0.0767, 0.5012], ["Ge", 0.8983, 0.462, 0.9287], ["Ge", 0.9241, 0.8649, 0.9331], ["Ge", 0.3579, 0.3176, 0.9448], ["O", 0.0424, 0.5765, 0.6998], ["O", 0.9462, 0.5575, 0.7714], ["O", 0.687, 0.2344, 0.9243], ["O", 0.5421, 0.7703, 0.6045], ["Ge", 0.9909, 0.5636, 0.8187], ["Ge", 0.0851, 0.6825, 0.4963], ["O", 0.4046, 0.2824, 0.5549], ["O", 0.9699, 0.5967, 0.5838], ["O", 0.6302, 0.7363, 0.9291], ["O", 0.2653, 0.518, 0.6966], ["O", 0.0942, 0.7988, 0.6094], ["O", 0.3277, 0.4645, 0.956], ["O", 0.0569, 0.952, 0.6982], ["Ge", 0.1437, 0.5265, 0.6697], ["O", 0.0908, 0.1359, 0.9745], ["Ge", 0.4977, 0.9108, 0.8587], ["O", 0.1851, 0.8712, 0.8534], ["O", 0.1913, 0.6703, 0.8952], ["O", 0.6974, 0.7977, 0.7906], ["O", 0.8194, 0.4347, 0.5564], ["Ge", 0.3772, 0.2258, 0.717], ["O", 0.2283, 0.1337, 0.5623], ["O", 0.0609, 0.6848, 0.8278], ["O", 0.6204, 0.1832, 0.827], ["O", 0.3988, 0.1365, 0.7551], ["O", 0.8021, 0.5696, 0.9369], ["O", 0.2997, 0.287, 0.9018], ["O", 0.4582, 0.1424, 0.6027], ["O", 0.2972, 0.4748, 0.5428], ["Ge", 0.9726, 0.2415, 0.7083], ["O", 0.0378, 0.5475, 0.4946], ["O", 0.6341, 0.3059, 0.5841], ["O", 0.4793, 0.755, 0.6873], ["O", 0.4791, 0.9006, 0.543], ["O", 0.2207, 0.0044, 0.7867], ["Ge", 0.4304, 0.6917, 0.8138], ["O", 0.6676, 0.9687, 0.7295], ["Ge", 0.7437, 0.5211, 0.4806], ["Al", 0.1275, 0.2248, 0.5433], ["O", 0.7936, 0.1525, 0.5015], ["Ge", 0.5755, 0.852, 0.5097], ["Ge", 0.7723, 0.3311, 0.587], ["O", 0.814, 0.1329, 0.867], ["O", 0.8437, 0.2578, 0.6891], ["O", 0.4504, 0.2036, 0.6772], ["O", 0.1746, 0.0081, 0.6324], ["Ge", 0.2278, 0.1974, 0.8713], ["Ge", 0.4304, 0.8084, 0.5764], ["O", 0.29, 0.6969, 0.8184], ["Ge", 0.8464, 0.5764, 0.5593], ["O", 0.2879, 0.4777, 0.8554], ["O", 0.6927, 0.7239, 0.7218], ["O", 0.2069, 0.2707, 0.8287], ["O", 0.9358, 0.9462, 0.4719], ["Ge", 0.0992, 0.6395, 0.9311], ["O", 0.2624, 0.8192, 0.6694], ["O", 0.8216, 0.6077, 0.5105], ["Ge", 0.3008, 0.6122, 0.5273], ["O", 0.3408, 0.1027, 0.4825], ["Ge", 0.9581, 0.4931, 0.728], ["O", 0.0665, 0.4474, 0.8295], ["O", 0.8872, 0.8774, 0.9812], ["O", 0.8298, 0.4846, 0.7068], ["Ge", 0.6292, 0.6805, 0.7643], ["O", 0.097, 0.1776, 0.8917], ["Ge", 0.7455, 0.9116, 0.7674], ["O", 0.637, 0.0801, 0.6559], ["Ge", 0.8958, 0.1369, 0.5381], ["Ge", 0.7058, 0.9805, 0.6807], ["Al", 0.7569, 0.6871, 0.9105], ["O", 0.0156, 0.3583, 0.7327], ["O", 0.883, 0.9, 0.7503], ["O", 0.2084, 0.2917, 0.5077], ["O", 0.9295, 0.9992, 0.5489], ["Al", 0.2696, 0.9679, 0.8319], ["O", 0.6671, 0.6018, 0.4475], ["O", 0.6791, 0.6298, 0.8718], ["O", 0.5003, 0.5214, 0.8944], ["O", 0.0907, 0.3968, 0.6574], ["O", 0.4342, 0.5767, 0.4969], ["O", 0.2408, 0.4614, 0.777], ["O", 0.3128, 0.8718, 0.592], ["O", 0.8828, 0.3991, 0.9741], ["O", 0.4813, 0.5626, 0.8212], ["O", 0.0009, 0.9739, 0.9152], ["O", 0.9742, 0.1251, 0.7363], ["Ge", 0.3274, 0.1927, 0.5891], ["Ge", 0.2884, 0.4237, 0.7329], ["Ge", 0.0024, 0.9192, 0.5142], ["O", 0.293, 0.0782, 0.8621], ["Ge", 0.2103, 0.8679, 0.6262], ["O", 0.5014, 0.7545, 0.8567], ["O", 0.5535, 0.5642, 0.7376], ["Ge", 0.6007, 0.3215, 0.8187], ["O", 0.0223, 0.7581, 0.9439], ["O", 0.7613, 0.663, 0.5859], ["Ge", 0.9322, 0.9943, 0.7182], ["O", 0.6215, 0.1392, 0.996], ["O", 0.3953, 0.6821, 0.5561], ["O", 0.6852, 0.8534, 0.6587], ["O", 0.0234, 0.5228, 0.9169], ["O", 0.1442, 0.0959, 0.4503], ["O", 0.0116, 0.1922, 0.5184], ["O", 0.0798, 0.2877, 0.5859], ["Ge", 0.7329, 0.5426, 0.8353], ["Ge", 0.1294, 0.2845, 0.631], ["O", 0.2781, 0.0236, 0.9448], ["O", 0.1693, 0.5955, 0.6278], ["O", 0.565, 0.5498, 0.5746], ["O", 0.8232, 0.4154, 0.4603], ["O", 0.3356, 0.24, 0.9849], ["O", 0.5193, 0.8646, 0.4654], ["Al", 0.4976, 0.0937, 0.6509], ["Ge", 0.5725, 0.427, 0.7346], ["Ge", 0.2294, 0.01, 0.479], ["Ge", 0.627, 0.6522, 0.6025], ["Ge", 0.1385, 0.0517, 0.6778], ["Ge", 0.63, 0.117, 0.9467], ["O", 0.1689, 0.6517, 0.5501], ["O", 0.6229, 0.1127, 0.4555], ["O", 0.1449, 0.956, 0.5146], ["O", 0.634, 0.376, 0.6925], ["O", 0.4354, 0.6607, 0.9369], ["Ge", 0.4724, 0.5083, 0.9467], ["O", 0.8722, 0.5619, 0.8472], ["Ge", 0.4133, 0.9834, 0.9407], ["O", 0.8654, 0.3619, 0.8947], ["Ge", 0.038, 0.1056, 0.9288], ["Ge", 0.3086, 0.023, 0.75], ["O", 0.4708, 0.3423, 0.8356]]}, "definitions": "The barrier for holes is the channel's valence edge less the insulator's, and that for electrons is the insulator's conduction edge less the channel's. By our own rule, the glass's valence edge passes over one filled level for every 20 anions, which in oxides usually puts it 0.2 to 0.7 eV under the highest, and with nitrogen can put it further. Its conduction edge passes over up to as many empty levels that are spread over fewer than ten atoms.", "run_times": ["r²SCAN and HSE06 on the channel's crystal in our DFT code (8 atoms): 52 s on 16 vCPUs (AMD EPYC).", "melt, quench and vibrations of the glass with PET-MAD, 6 runs (115 atoms): 907 to 3,920 s each on 4 vCPUs (AMD EPYC, Intel Xeon).", "r²SCAN relaxation of the glass in our DFT code, 6 runs (115 atoms): 128 to 476 s each on 16 vCPUs (AMD EPYC, Intel Xeon).", "levels of the glass in our DFT code, once with HSE06 and twice with dielectric-dependent PBE0, 6 runs (115 atoms): 392 to 1,211 s each on 16 vCPUs (AMD EPYC).", "melt and quench of the insulator on the channel with PET-MAD, 10 runs (271 atoms): 634 to 6,049 s each on 16 vCPUs (AMD EPYC, Intel Xeon).", "r²SCAN relaxation of the stack in our DFT code, 10 runs (271 atoms): 343 to 614 s each on 16 vCPUs (AMD EPYC, Intel Xeon)."]}